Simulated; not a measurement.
{"material": "CoAs on 3C-SiC(001)", "family": "contacts to silicon carbide", "design": {"semiconductor": "3C-SiC", "face": "(001)", "contact": "CoAs"}, "name": "CoAs on 3C-SiC(001)", "semiconductor": "3C-SiC", "semiconductor_face": "(001)", "contact": "CoAs", "contact_structure": "relaxed from COD 9007662", "contact_space_group": "Pnma", "spin": "collinear, started from parallel moments", "terminating_element": null, "segregated_element": null, "method": "Periodic cells of alternating semiconductor and contact, each with two interfaces and its own orientation of the contact, which takes the strain. The learned potential PET-MAD chose each cell's endings and arrangement. Our DFT code then relaxed all but the semiconductor's middle in r²SCAN (PAW, 480 eV). A barrier joins r²SCAN's Fermi level to the bulk's HSE06 band edges through the electrostatic potential in that middle, with spin–orbit coupling in the valence edge. It and the interface energy are means of the cell's two interfaces. The interface energy is against the bulk semiconductor and the strained contact, whose strain energy is r²SCAN's, at the chemical potentials given, which are in the middle of any range that is left free, and against the pure element for any added atoms. What any stress in that crystal adds to their difference is taken out. The comparison with measurements doesn't test that strain energy. The interface energy with no reservoir has each cell at the potentials that favour it least, of those that the two crystals allow. A relaxation has settled once its forces are under 0.12 eV/Å and the next step promises under 0.03 eV, or once they are under 0.35 eV/Å and two steps have gained under 0.03 eV.", "check_against_measurements": {"summary": "This method failed its comparison with measurements on such contacts. Against 8 published barriers of cleanly laid or reacted contacts on bare 6H-SiC, it was 0.39 eV off (root mean square), and 0.18 eV too high on average. Seven more, on oxygen-covered 3C-SiC, were 0.71 eV too low. Over all 15, the difference between two contacts was 0.51 eV off, which is worse than the 0.41 eV of predicting none, and had the right sign in only 12 of 23 pairs that differ by 0.2 eV or more. Most compounds, and interface energies, are unchecked. The calculated gaps are 0.11 to 0.14 eV under the measured ones in Hara's thesis (Kyoto University). So these values are this method's, and aren't known to be a real contact's.", "properties": {}}, "notes": ["with one cell, the barrier is that of the arrangement found, and another search could give a different one", "arsenic's chemical potential is against its layers as r²SCAN relaxed them, which lie much further apart than in grey arsenic", "every interface is clean and at 0 K; the search lets the outer 3 to 4 Å of each crystal mix, which for a reactive metal can take up most or all of the contact, as that may be only 11 Å thick", "the search is short and can miss the lowest arrangement, and the barriers have no image lowering or band bending", "the k-mesh is shifted to leave out the zone's centre, so states at a band's very edge aren't sampled; a negative barrier means that the Fermi level lies in the band, and its size is rough", "VASP supplied the band edges' small steps from the k-mesh to the true extrema, and the spin–orbit shift"], "electron_barrier_eV": 0.81, "hole_barrier_eV": 1.41, "hse06_band_gap_eV": 2.22, "interface_energy_J_per_m2": 1.4, "interface_energy_with_no_reservoir_J_per_m2": 1.79, "values_are": "means over the cells", "cells_without_a_result": 0, "barrier_standard_error_eV": 0.27, "barrier_standard_error_is": "from the 0.27 eV by which such a contact's cells usually scatter", "chemical_potentials_against_the_elements_eV": {"Si": -0.36, "C": -0.36, "Co": -0.2, "As": -0.2}, "cells": [{"contact_face": "(110)", "contact_strains_percent": [5.1, -1.6], "area_angstrom2": 37.9, "formula": "C36As18Co16Si40", "electron_barrier_eV": 0.81, "hole_barrier_eV": 1.41, "interface_energy_J_per_m2": 1.4, "k_mesh": [4, 4, 1], "largest_force_eV_per_angstrom": 0.091, "relaxation_settled": true, "thickest_mixed_layer_angstrom": 0.0, "contact_atoms": 34, "contact_atoms_over_3.6_angstrom_from_the_semiconductors": 22, "structure_from_the_learned_potential": {"lattice_angstrom": [[6.157, 0.0, 0.0], [0.0, 6.157, 0.0], [1.53, -1.606, 34.374]], "species": ["As", "As", "Co", "Co", "As", "As", "Co", "Co", "As", "As", "Si", "Si", "Si", "Si", "C", "C", "C", "C", "Si", "Si", "Si", "Si", "C", "C", "C", "C", "Si", "Si", "Si", "Si", "C", "C", "C", "C", "Si", "Si", "Si", "Si", "C", "C", "C", "C", "Si", "Si", "Si", "Si", "C", "C", "C", "C", "Si", "Si", "Si", "Si", "C", "C", "C", "C", "Si", "Si", "Si", "Si", "C", "C", "C", "C", "Si", "Si", "Si", "Si", "C", "C", "C", "C", "Si", "Si", "Si", "Si", "C", "C", "C", "C", "Si", "Si", "Si", "Si", "As", "As", "Co", "Co", "As", "As", "Co", "Co", "As", "As", "Co", "Co", "As", "As", "Co", "Co", "As", "As", "Co", "Co", "As", "As", "Co", "Co"], "cartesian_positions_angstrom": [[2.573, 1.022, -14.908], [3.566, 4.207, -14.835], [1.429, 5.21, -14.183], [4.596, 2.132, -14.175], [0.478, 3.151, -13.377], [5.643, 0.128, -13.317], [1.627, 1.175, -12.617], [4.511, 4.258, -12.617], [2.48, 5.224, -12.133], [3.642, 2.148, -12.102], [1.156, 1.512, -10.394], [4.994, 4.59, -10.393], [1.213, 4.634, -10.244], [4.937, 1.562, -10.238], [1.546, 3.052, -9.301], [4.609, 6.133, -9.301], [1.498, 0.028, -9.236], [4.658, 3.109, -9.227], [3.066, 6.16, -8.218], [3.089, 3.082, -8.215], [6.138, 6.161, -8.134], [0.02, 3.083, -8.131], [3.086, 1.541, -7.109], [3.067, 4.622, -7.108], [0.0, 4.623, -7.057], [-0.003, 1.543, -7.058], [1.552, 1.539, -5.993], [4.603, 4.618, -5.993], [4.608, 1.544, -5.988], [1.546, 4.622, -5.988], [1.544, 0.003, -4.899], [1.543, 3.079, -4.902], [4.613, 0.001, -4.903], [4.612, 3.081, -4.9], [3.079, 3.079, -3.81], [3.079, 0.0, -3.81], [6.157, 3.079, -3.81], [6.157, 0.0, -3.81], [3.079, 4.618, -2.721], [3.079, 1.539, -2.721], [6.157, 4.618, -2.721], [6.157, 1.539, -2.721], [4.618, 1.539, -1.633], [4.618, 4.618, -1.633], [1.539, 1.539, -1.633], [1.539, 4.618, -1.633], [4.618, 3.079, -0.544], [4.618, 0.0, -0.544], [1.539, 3.079, -0.544], [1.539, 0.0, -0.544], [0.0, 0.0, 0.544], [0.0, 3.079, 0.544], [3.079, 0.0, 0.544], [3.079, 3.079, 0.544], [0.0, 1.539, 1.633], [0.0, 4.618, 1.633], [3.079, 1.539, 1.633], [3.079, 4.618, 1.633], [1.539, 4.618, 2.721], [1.539, 1.539, 2.721], [4.618, 4.618, 2.721], [4.618, 1.539, 2.721], [1.539, 0.0, 3.81], [1.539, 3.079, 3.81], [4.618, 0.0, 3.81], [4.618, 3.079, 3.81], [3.076, 3.071, 4.903], [3.074, 0.003, 4.9], [6.163, 3.081, 4.899], [6.16, -0.007, 4.902], [0.009, 1.54, 5.975], [3.069, 4.618, 5.976], [0.006, 4.611, 6.006], [3.071, 1.534, 6.008], [4.647, 1.558, 7.069], [4.591, 4.634, 7.07], [1.512, 1.522, 7.101], [1.565, 4.6, 7.1], [4.676, 0.02, 8.136], [4.561, 3.098, 8.143], [1.559, 6.126, 8.205], [1.516, 3.048, 8.205], [3.137, 0.356, 9.147], [6.1, 3.437, 9.158], [3.054, 2.733, 9.298], [0.023, 5.812, 9.299], [3.96, 5.417, 11.061], [5.281, 2.348, 11.092], [6.056, 0.236, 11.531], [3.17, 3.31, 11.533], [2.024, 1.265, 12.214], [1.066, 4.409, 12.289], [3.081, 5.418, 13.143], [0.119, 2.342, 13.148], [4.117, 3.35, 13.76], [5.102, 0.39, 13.84], [2.962, 1.394, 14.462], [6.068, 4.468, 14.498], [1.996, 5.442, 15.191], [1.049, 2.513, 15.293], [3.158, 3.459, 15.948], [0.061, 0.395, 15.954], [4.1, 1.366, 16.59], [5.104, 4.593, 16.705], [2.981, 5.567, 17.352], [6.055, 2.499, 17.363], [2.007, 3.465, 18.033], [1.047, 0.526, 18.128], [3.132, 1.499, 18.797], [0.078, 4.578, 18.821]]}, "structure_relaxed_in_r2scan": {"lattice_angstrom": [[6.157, 0.0, 0.0], [0.0, 6.157, 0.0], [1.472, -1.616, 34.419]], "species": ["As", "As", "Co", "Co", "As", "As", "Co", "Co", "As", "As", "Si", "Si", "Si", "Si", "C", "C", "C", "C", "Si", "Si", "Si", "Si", "C", "C", "C", "C", "Si", "Si", "Si", "Si", "C", "C", "C", "C", "Si", "Si", "Si", "Si", "C", "C", "C", "C", "Si", "Si", "Si", "Si", "C", "C", "C", "C", "Si", "Si", "Si", "Si", "C", "C", "C", "C", "Si", "Si", "Si", "Si", "C", "C", "C", "C", "Si", "Si", "Si", "Si", "C", "C", "C", "C", "Si", "Si", "Si", "Si", "C", "C", "C", "C", "Si", "Si", "Si", "Si", "As", "As", "Co", "Co", "As", "As", "Co", "Co", "As", "As", "Co", "Co", "As", "As", "Co", "Co", "As", "As", "Co", "Co", "As", "As", "Co", "Co"], "cartesian_positions_angstrom": [[2.581, 0.951, -15.016], [3.568, 4.32, -14.81], [1.396, 5.228, -14.251], [4.446, 2.12, -14.247], [0.455, 3.146, -13.407], [5.61, 0.168, -13.336], [1.645, 1.193, -12.659], [4.491, 4.26, -12.633], [2.445, 5.2, -12.177], [3.636, 2.148, -12.11], [1.171, 1.509, -10.412], [4.982, 4.578, -10.401], [1.214, 4.632, -10.246], [4.937, 1.552, -10.238], [1.548, 3.046, -9.309], [4.612, 6.123, -9.303], [1.507, 0.026, -9.245], [4.656, 3.097, -9.229], [3.07, 6.156, -8.219], [3.088, 3.076, -8.217], [6.144, 6.158, -8.139], [0.019, 3.078, -8.135], [3.087, 1.538, -7.109], [3.071, 4.617, -7.11], [0.006, 4.619, -7.061], [-0.0, 1.539, -7.059], [1.554, 1.535, -5.995], [4.605, 4.615, -5.996], [4.609, 1.541, -5.99], [1.551, 4.621, -5.99], [1.546, 0.001, -4.899], [1.544, 3.078, -4.904], [4.614, -0.001, -4.904], [4.613, 3.079, -4.9], [3.079, 3.079, -3.81], [3.079, 0.0, -3.81], [6.157, 3.079, -3.81], [6.157, 0.0, -3.81], [3.079, 4.618, -2.721], [3.079, 1.539, -2.721], [6.157, 4.618, -2.721], [6.157, 1.539, -2.721], [4.618, 1.539, -1.633], [4.618, 4.618, -1.633], [1.539, 1.539, -1.633], [1.539, 4.618, -1.633], [4.618, 3.079, -0.544], [4.618, 0.0, -0.544], [1.539, 3.079, -0.544], [1.539, 0.0, -0.544], [0.0, 0.0, 0.544], [0.0, 3.079, 0.544], [3.079, 0.0, 0.544], [3.079, 3.079, 0.544], [0.0, 1.539, 1.633], [0.0, 4.618, 1.633], [3.079, 1.539, 1.633], [3.079, 4.618, 1.633], [1.539, 4.618, 2.721], [1.539, 1.539, 2.721], [4.618, 4.618, 2.721], [4.618, 1.539, 2.721], [1.539, 0.0, 3.81], [1.539, 3.079, 3.81], [4.618, 0.0, 3.81], [4.618, 3.079, 3.81], [3.076, 3.075, 4.904], [3.074, 0.008, 4.901], [6.164, 3.087, 4.9], [6.161, -0.004, 4.903], [0.011, 1.545, 5.976], [3.071, 4.624, 5.979], [0.007, 4.618, 6.008], [3.076, 1.538, 6.009], [4.652, 1.561, 7.073], [4.592, 4.64, 7.073], [1.515, 1.529, 7.102], [1.566, 4.608, 7.102], [4.671, 0.025, 8.145], [4.574, 3.104, 8.146], [1.556, 6.137, 8.213], [1.527, 3.058, 8.202], [3.13, 0.369, 9.146], [6.118, 3.437, 9.152], [3.064, 2.77, 9.292], [0.017, 5.838, 9.302], [3.948, 5.428, 11.085], [5.323, 2.354, 11.12], [6.059, 0.222, 11.557], [3.172, 3.312, 11.535], [2.048, 1.204, 12.215], [1.095, 4.369, 12.268], [3.212, 5.368, 13.239], [0.139, 2.302, 13.222], [4.108, 3.195, 13.71], [5.083, 0.423, 13.918], [2.797, 1.371, 14.521], [5.928, 4.462, 14.528], [1.938, 5.331, 15.13], [1.009, 2.581, 15.373], [3.232, 3.451, 15.947], [0.144, 0.37, 15.999], [4.067, 1.28, 16.552], [5.058, 4.652, 16.764], [2.806, 5.563, 17.349], [5.906, 2.485, 17.388], [1.98, 3.368, 17.984], [1.011, 0.614, 18.237], [3.172, 1.472, 18.805], [0.177, 4.574, 18.783]]}}], "notes_on_the_results": {"notes": ["the search could add or remove atoms at the chemical potentials given, as if from a reservoir, and the interface energy includes what that gained; had the two crystals been their only source, with pure elements left over, the same cells would give 1.79 J/m², or less if those elements reacted in turn", "the learned potential has no spin; in r²SCAN the moments were started parallel, and some may have turned over; no other start was tried, though another order may lie lower, and the real crystal may be antiferromagnetic or nonmagnetic"]}, "run_times": ["structure search with the learned potential PET-MAD (110 atoms): 839 s on 16 vCPUs (AMD EPYC).", "r²SCAN relaxation in our DFT code (110 atoms): 237 s on 16 vCPUs (Intel Xeon).", "r²SCAN single point in our DFT code (110 atoms): 1,377 s on 16 vCPUs (Intel Xeon).", "r²SCAN relaxation of the bulk contact, strained and unstrained, in our DFT code (8 atoms): 399 s on 4 vCPUs (Intel Xeon)."]}